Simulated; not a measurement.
{"formula": "Na3ReBr2Cl6", "space_group": "C2/m", "property": "band gap", "method": {"name": "HSE06, without phonons or spin–orbit coupling", "program": "dft", "known_error": "In our one test on a magnet of a 4d or 5d metal HSE06's gap was about 2 eV wider than the measured one, and in 44 magnetic insulators of 3d metals it missed by 0.7 eV on average."}, "notes": ["The least direct gap is taken within one spin.", "HSE06 with spin–orbit coupling isn't set up here for magnets.", "Spin–orbit coupling, which is left out, may change this gap.", "Coordinates of k are in the reciprocal axes of the conventional cell.", "The remaining notes are on the crystal's structure and ground state.", "Without a U, r²SCAN+rVV10 can turn an insulating oxide or halide with moments into a metal.", "The magnetic orders were compared without spin–orbit coupling, which is strong on Re, and can change which is lowest.", "r²SCAN+rVV10 can give a metal moments that are too large, or that the real one lacks, and can choose the wrong order."], "caution": "The crystal's structure or ground state is in some doubt; see the notes after the results.", "values": {"band_gap_eV": 0.66, "gap_type": "indirect", "valence_top_at": "Γ", "conduction_bottom_at": "zone-boundary point k = (1, 0, 0)", "least_direct_gap_eV": 0.79, "least_direct_gap_at": "zone-boundary point k = (1, 0, 0)", "band_gap_with_spin_orbit_eV": null}, "structure": {"cell": {"a": 14.076, "b": 7.853, "c": 5.636, "beta": 90.36}, "sites": [["Na", "2a", 0, 0, 0], ["Na", "4f", 0.25, 0.25, 0.5], ["Re", "2d", 0, 0.5, 0.5], ["Br", "4i", 0.1776, 0, 0.2009], ["Cl", "4i", 0.3659, 0, 0.7441], ["Cl", "8j", 0.0703, 0.2914, 0.7327]], "relaxed_in": "r²SCAN+rVV10", "starting_structure": "a calculated one from the Alexandria database"}, "ground_state": {"method": "r²SCAN+rVV10", "program": "dft", "energy_above_hull_meV_per_atom": 88, "band_gap_eV": 0.0, "band_gap_with_spin_orbit_eV": 0.0, "magnetic_order": "ferromagnetic", "kind_of_order_is_decided_in_this_method": false}, "notes_on_the_results": {"notes": ["Both edges belong to the majority spin.", "The structure was relaxed as a metal's, since r²SCAN+rVV10 leaves it no gap.", "The remaining notes are on the crystal's structure and ground state.", "The magnetic order is undecided, since the lowest states are too close to rank with confidence.", "The ground state's Fermi level lies about 0.3 eV below a gap of about 0.7 eV, with 1 hole between them for every 12 atoms."]}, "run_times": {"this_property": ["HSE06 single point with band energies, 2 runs (12 atoms, 48 k-points, spin-polarised): 68 s (bands at 5 k-points) and 90 s (bands at 3 k-points) on 16 vCPUs (Intel Xeon).", "HSE06 single point with band energies (12 atoms, 48 k-points, bands at 3 k-points, spin-polarised): 44 s on 32 vCPUs (Intel Xeon).", "PBEsol+U single point, 6 runs (12 atoms, 9 k-points, spin-polarised): 8 to 12 s each on 4 vCPUs (Intel Xeon), summing to 63 s.", "PBEsol+U search for the lowest filling of the orbitals (12 atoms, 9 k-points, spin-polarised, light settings): 67 s on 4 vCPUs (Intel Xeon).", "Together these used 74 vCPU-minutes."]}}